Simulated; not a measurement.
{"formula": "Co2PdPt", "space_group": "Cmmm", "property": "Bader charges", "method": {"name": "r²SCAN, with Bader's analysis of the density", "program": "our DFT code", "known_error": "In our tests on over 100 crystals, our DFT code's and VASP's mean charges of an element differed by 0.01 e in the median, and by about 0.3 e at most, in perchlorates, where our DFT code's match a calculation with all the electrons."}, "notes": ["A Bader charge is not an oxidation state: in a salt it's usually smaller, and in an alloy it also counts how the atoms share the space.", "Our own script averages the atoms' charges, and gives any maximum of the density on a bond between two like atoms of a non-metal or metalloid to those atoms.", "Electrons between the atoms, as in an electride, count as an atom's unless the density has a maximum there.", "The values leave out spin–orbit coupling.", "The remaining notes are on the crystal's structure and ground state.", "r²SCAN puts the magnetic metals Cr, Fe and Co too low in energy beside many of their compounds, so one that has been made can seem unstable, most of all where that element is among its competing phases.", "r²SCAN can give a metal moments that are too large, or that the real one lacks, and can choose the wrong order."], "values": {"mean_charges_e": {"Co": 0.49, "Pd": -0.33, "Pt": -0.65}, "mean_basin_volumes_Å3": {"Co": 10.5, "Pd": 15.0, "Pt": 17.0}}, "structure": {"cell": {"a": 5.325, "b": 7.469, "c": 2.662}, "sites": [["Co", "4e", 0.25, 0.25, 0], ["Pd", "2c", 0.5, 0, 0.5], ["Pt", "2d", 0, 0, 0.5]], "relaxed_in": "r²SCAN", "starting_structure": "a calculated one from the Alexandria database"}, "ground_state": {"method": "r²SCAN", "program": "our DFT code", "energy_above_hull_meV_per_atom": 53, "magnetic_order": "ferromagnetic"}, "run_times": {"this_property": ["Our DFT code, r²SCAN single point with Bader charges (4 atoms, 4,000 k-points, spin-polarised): 58 s on 16 vCPUs (Intel Xeon)."]}}